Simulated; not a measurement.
{"formula": "Sr2Cu6Sb5", "space_group": "I4/mmm", "property": "optical response and colour of a metal", "method": {"name": "r²SCAN", "program": "dft", "known_error": "In our tests on 21 metals, its reflectance near 633 nm missed the measured one by 4 percentage points in the median, but by 19 to 28 in copper, TiN and AuAl₂, and in an earlier test by 38 in VN."}, "notes": ["The spectrum is that of independent particles, without local fields or spin–orbit coupling. The free electrons' damping isn't calculated, but taken as 0.1 eV. The transitions between bands are smeared by 0.1 eV, and their lifetimes, which would smooth peaks and dips, are left out.", "A reflectance is a flat surface's at normal incidence, and the colour is that of its mirror reflection in daylight. They and ε are means over polarisations. The film is free-standing and has that mean ε, and the sunlight is AM1.5G. The sphere is far smaller than the wavelength, and a value for a range is a mean over photon energy.", "r²SCAN puts the filled d bands of Cu too high, so any transitions from them begin too low, in a true metal by some tenths of an eV.", "The lowest plasmon is taken as the first energy at which ε₁ rises through zero with an ε₂ under 2, or under 5 if that zero is sharp. The strongest peak of energy loss can lie far higher. Over 8 eV ε₁ often grazes zero, so the plasmon can be many eV wide, and another zero could have counted. Its energy hasn't been tested against measurement."], "structure": {"cell": {"a": 4.529, "c": 27.531}, "sites": [["Sr", "4e", 0, 0, 0.1455], ["Cu", "4d", 0, 0.5, 0.25], ["Cu", "8g", 0, 0.5, 0.0492], ["Sb", "2a", 0, 0, 0], ["Sb", "4e", 0, 0, 0.2982], ["Sb", "4e", 0, 0, 0.4036]], "relaxed_in": "r²SCAN", "starting_structure": "a guess, made by putting other elements into another crystal's structure, and relaxing or resizing it with learned potentials"}, "values": {"unscreened_plasma_energy_of_free_electrons_eV": 3.04, "least_unscreened_plasma_energy_over_polarisations_eV": 2.52, "polarisation_of_plasmon_and_onset": "across c", "lowest_plasmon_eV": 13.59, "interband_onset_eV": null, "reflectance_percent": {"450 nm": 51, "550 nm": 50, "633 nm": 50, "650 nm": 49}, "permittivity_at_633_nm": {"ε1": 8.0, "ε2": 20}, "interband_ε2": {"0.5 eV": 22, "0.75 eV": 14, "1 eV": 14, "1.25 eV": 14, "1.5 eV": 17, "2 eV": 20, "3 eV": 14, "5 eV": 8.3}, "colour_CIELAB": {"L*": 76, "a*": 1, "b*": 0, "C*": 1}, "sunlight_absorbed_by_an_opaque_piece_percent": 52, "daylight_through_a_10_nm_film_percent": 24, "width_of_hyperbolic_range_eV": 0.0, "absorption_of_a_small_sphere_in_water_um2_per_um3": {"400 to 700 nm": 13, "700 to 1350 nm": 5.3}, "mean_interband_ε2_from_800_to_2500_nm": 15}, "ground_state": {"method": "r²SCAN", "program": "dft", "energy_above_hull_meV_per_atom": 62, "magnetic_order": "none"}, "notes_on_the_results": {"notes": ["The free electrons' plasma energy is 3.04 eV (3.3 across c and 2.5 along c). The plasmon is given for light polarised across c, where the crystal conducts best. That polarisation's ε₁ first rises through zero at 0.90 eV, but with an ε₂ of 12 that is too damped to count as a plasmon. The lowest zero that is sharp, or has little loss, is the plasmon at 13.59 eV.", "Up to 8 eV, the mean ε₂ of the transitions between bands has a local peak of 20 at 2.0 eV. For light polarised across c, the ε₂ of the transitions between bands is already over 1 at 0.3 eV, the lowest energy that is looked at, so no onset is given. A clear window, in which it stays under 1 just above the plasmon, is looked for only where the plasmon lies under 5 eV.", "At 633 nm, by axis, ε is 12 + 17i across c and −0.33 + 26i along c. Depending on the polarisation, it reflects 46% across c and 58% along c, a contrast of 12 points.", "The absorption of a small sphere of it in water has no strong, clear peak between 0.5 and 5 eV, but rises to 63 μm² per μm³ by 5 eV. The sphere's plasmon needs ε₁ near −3.5 and a small ε₂.", "From 1.95 eV to 3.16 eV, ε₁ is negative for one polarisation and positive for another, and that is the widest of several such stretches. But to count as hyperbolic it has to be larger in size than ε₂ in both, and no such range is 0.05 eV wide. Within that stretch it comes nearest at 2.66 eV, where ε is 5.9 + 18i across c and −4.7 + 15i along c."]}, "run_times": {"this_property": ["r²SCAN single point with independent-particle optics (13 atoms, 200 k-points, 196 bands, k·p interpolation between the k-points): 2.7 min on 4 vCPUs (Intel Xeon)."]}}